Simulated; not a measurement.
{"formula": "GaAl2P3", "space_group": "Cc", "property": "point defect", "of": {"defect": "interstitial Al"}, "method": {"name": "HSE06 supercell at one k-point, with the atoms held where r²SCAN left them after a search in PBEsol, and corrected for its size", "program": "VASP 6.6.1, with our DFT code for the band gap and the permittivities, and pydefect 0.10.1 for the correction", "known_error": "This sort of defect wasn't checked systematically, but donors' levels deeper than 0.1 eV were 0.3 eV from measured ones on average, and anion vacancies' 0.5 eV."}, "notes": ["Charges from +3 to +1 were calculated, in a supercell of 48 atoms whose images lie 10.2 Å apart. There, at one mean-value k-point, away from Γ, VASP relaxed seven defect structures with PBEsol, and then, with r²SCAN, the best at each charge that the defect held. A relaxation stops, often at its first step in the second functional, once it is predicted to gain under 4 meV more in the first or 8 meV in the second, and that gain is counted. One that runs out of steps may have up to 50 meV left. The size correction (after Kumagai and Oba) uses a static permittivity of 10.1.", "Each charge's spin was chosen at a k-point that splits degenerate levels, and in PBEsol unless another came close there, so a higher one may be the true one. Only its likeliest places were calculated, so a lower one may have been missed. Only the nearest neighbours are listed, so longer bonds may be left out.", "A shallow level's depth isn't the hybrid's own, since the model takes its mass and permittivity from the study in r²SCAN.", "The remaining notes are on the crystal's structure and ground state.", "The gap in r²SCAN is typically 20 to 30% too narrow, by our tests."], "caution": "Some of these results are doubtful; see the notes after them.", "structure": {"cell": {"a": 6.702, "b": 11.606, "c": 6.701, "beta": 109.48}, "sites": [["Ga", "4a", 0, 0.083, 0], ["Al", "4a", 0.0002, 0.2499, 0.5001], ["Al", "4a", 0.4996, 0.0834, 0.5], ["P", "4a", 0.3749, 0.4168, 0.1252], ["P", "4a", 0.3752, 0.2503, 0.6251], ["P", "4a", 0.3749, 0.0834, 0.125]], "relaxed_in": "r²SCAN", "starting_structure": "a calculated one from the Alexandria database"}, "values": {"host_band_gap_eV": 2.29, "stable_charges": [3, 2, 1, 0], "further_charges_may_be_stable": true, "transition_levels": [{"charges": "+3/+2", "above_valence_band_eV": 1.1, "below_conduction_band_eV": 1.19}, {"charges": "+2/+1", "above_valence_band_eV": 1.51, "below_conduction_band_eV": 0.78}, {"charges": "+1/0", "above_valence_band_eV": 2.24, "below_conduction_band_eV": 0.05, "kind": "shallow donor"}]}, "ground_state": {"method": "r²SCAN", "program": "our DFT code", "energy_above_hull_meV_per_atom": 3, "magnetic_order": "none"}, "notes_on_the_results": {"notes": ["VASP then ran HSE06 on three of the defect's structures and on the perfect cell, with the atoms held. Those are the states that were stable in r²SCAN or might become so, and the hybrid hasn't tested any other charge. The valence-band top is the perfect cell's highest level, moved by r²SCAN's step from its k-point to the true top, and the gap of 2.3 eV is HSE06's by our DFT code.", "As the Fermi level rises through the gap, the defect's charge goes from +3 to +2, then +1, then 0. (+3/+2) lies 1.10 eV above the valence-band top and 1.19 eV below the conduction-band bottom. (+2/+1) lies 1.51 eV above the valence-band top and 0.78 eV below the conduction-band bottom. (+1/0) is shallow: no supercell had that charge, and a hydrogen-like model with a calculated band mass of 0.35 free-electron masses binds it by roughly 0.047 eV. No negative state was found to be stable in the gap.", "Counting from the valence-band top, the study from r²SCAN's energies, in the same gap, has (+3/+2) at 1.12 eV; (+2/+1) at 1.54 eV; (+1/0) shallow, about 0.047 eV from the conduction-band bottom by a hydrogen-like model.", "At a charge of +3, it has 4 P at 2.35 Å. At a charge of +2, with one unpaired electron and 33% of the atoms' spin on one Al, it has 4 P at 2.38 Å, 4 Al at 2.86 to 2.89 Å and 2 Ga at 2.89 Å. At a charge of +1, it has 4 P at 2.39 Å, 4 Al at 2.81 to 2.90 Å and 2 Ga at 2.88 Å.", "No run was made at a charge of 0, so a deeper state there isn't ruled out. No run was made at a negative charge, since the search stops where PBEsol shows no level of the defect's own for more electrons, so such a state isn't ruled out."]}, "run_times": {"this_property": ["Our DFT code, r²SCAN single point (12 atoms, 36 k-points): 8 s on 4 vCPUs (AMD EPYC).", "Our DFT code, HSE06 single point with band energies (12 atoms, 36 k-points, bands at 2 k-points): 63 s on 16 vCPUs (AMD EPYC).", "Our DFT code, r²SCAN single point with band energies (12 atoms, 84 k-points, bands at 4 k-points): 11 s on 4 vCPUs (AMD EPYC).", "Our DFT code, r²SCAN DFPT Γ-point phonons, permittivity and Born charges with their ground state (12 atoms, 4×4×4 k-mesh, 6×6×6 k-mesh for the density and further k-points of its own for the field's response): 83 s on 16 vCPUs (AMD EPYC).", "pydefect, finite-size charge corrections, 13 runs: 2 s each on 4 vCPUs, summing to 26 s.", "Its runs, timed or not, include those on the perfect crystal, and the semilocal search for the defect's structures."]}}